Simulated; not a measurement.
{"formula": "Cs2AgSb", "space_group": "Cmcm", "property": "orbital make-up of the electronic states", "method": {"name": "r²SCAN+rVV10, with Löwdin's projections of the states", "program": "our DFT code", "known_error": "In our tests on 61 crystals, our DFT code and VASP agreed within 0.05 eV on a centre and 1 point on a share nine times in ten, but another choice of orbitals often changes a share by 10 to 60% of itself, and typically moves a centre by 0.1 eV, or by 0.3 for an early metal's d and 0.7 for a metal's p."}, "notes": ["Our DFT code projects the states on free atoms' orbitals, made orthogonal by Löwdin's method, and our own script averages over energy, so counts and shares are approximate.", "A shell's centre is the mean energy of the middle 80% of its filled states, over all its element's atoms, and its marks are the means around their 10% and 90% points. Its count includes its share of the bonds, so a formally empty shell has one too.", "Energies are from the valence-band top, and states are counted down to −12 eV, or −17 for Cs 5p, Sb 5s and Sb 5p. A shell may have gaps between its marks, so its centre is a mean and needn't be a level. Weight in a distant band can pull a mark far out, and the centre too.", "The shares of the highest filled and the lowest empty state are means over any states that are degenerate with them. Those within 0.3 eV can differ, since a flatter band nearby can outweigh that state.", "The empty d shell of Cs isn't projected on, so the other atoms' shares take in part of that weight.", "These states are calculated without spin–orbit coupling, which would split Cs 5p and Sb 5p.", "The remaining notes are on the crystal's structure and ground state.", "The gap in r²SCAN+rVV10 is typically 20 to 30% too narrow, by our tests."], "caution": "Some of these results are doubtful; see the notes after them.", "structure": {"cell": {"a": 11.53, "b": 8.424, "c": 6.721}, "sites": [["Cs", "8g", 0.169, 0.3454, 0.25], ["Ag", "4a", 0, 0, 0], ["Sb", "4c", 0, 0.7511, 0.25]], "relaxed_in": "r²SCAN+rVV10", "starting_structure": "a calculated one from the Open Quantum Materials Database"}, "values": {"filled_shells": {"Cs 5p": {"electrons_per_atom": 6.0, "centre_eV": -9.63, "lower_mark_eV": -10.1, "upper_mark_eV": -9.2}, "Ag 4d": {"electrons_per_atom": 9.9, "centre_eV": -3.93, "lower_mark_eV": -4.3, "upper_mark_eV": -3.5}, "Sb 5s": {"electrons_per_atom": 1.7, "centre_eV": -8.03, "lower_mark_eV": -9.2, "upper_mark_eV": -5.5}, "Sb 5p": {"electrons_per_atom": 4.5, "centre_eV": -0.87, "lower_mark_eV": -3.1, "upper_mark_eV": -0.2}}, "shares_within_0.3_eV_of_the_valence_band_top_percent": {"Sb 5p": 79, "Ag 4d": 6, "the rest": 15}, "shares_within_0.3_eV_of_the_conduction_band_bottom_percent": {"Sb 5p": 8, "Sb 5s": 2, "the rest": 90}, "shares_of_the_highest_filled_state_percent": {"Sb 5p": 78, "Ag 4d": 6, "the rest": 16}, "shares_of_the_lowest_empty_state_percent": {"Sb 5p": 7, "Sb 5s": 3, "the rest": 90}}, "ground_state": {"method": "r²SCAN+rVV10", "program": "our DFT code", "energy_above_hull_meV_per_atom": 0, "magnetic_order": "none"}, "notes_on_the_results": {"notes": ["The highest energy at which Cs 5p holds most of the states is −9.15 eV, and the next band begins 0.50 eV above that.", "The rest of the states lies in shells that aren't named, such as most elements' outer s, or in no orbital, as between the atoms. At the conduction-band bottom it is so large that the named shells are a poor description. Most metals' empty p shells aren't projected on, so their neighbours' counts and shares take in part of that weight."]}, "run_times": {"this_property": ["Our DFT code, r²SCAN+rVV10 single point with density of states (8 atoms, 4×4×4 k-mesh, 576-point k-mesh for the density of states): 13 s on 16 vCPUs (AMD EPYC)."]}}